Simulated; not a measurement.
{"formula": "Y3Rh7P4", "space_group": "C2/m", "property": "optical response and colour of a metal", "method": {"name": "r²SCAN", "program": "dft", "known_error": "In our tests on 21 metals, its reflectance near 633 nm missed the measured one by 4 percentage points in the median, but by 19 to 28 in copper, TiN and AuAl₂, and in an earlier test by 38 in VN."}, "notes": ["The spectrum is that of independent particles, without local fields or spin–orbit coupling. The free electrons' damping isn't calculated, but taken as 0.1 eV. The transitions between bands are smeared by 0.1 eV, and their lifetimes, which would smooth peaks and dips, are left out.", "A reflectance is a flat surface's at normal incidence, and the colour is that of its mirror reflection in daylight. They and ε are means over polarisations. The film is free-standing and has that mean ε, and the sunlight is AM1.5G. The sphere is far smaller than the wavelength, and a value for a range is a mean over photon energy.", "The lowest plasmon is taken as the first energy at which ε₁ rises through zero with an ε₂ under 2, or under 5 if that zero is sharp. The strongest peak of energy loss can lie far higher. Over 8 eV ε₁ often grazes zero, so the plasmon can be many eV wide, and another zero could have counted. Its energy hasn't been tested against measurement."], "structure": {"cell": {"a": 14.892, "b": 3.928, "c": 9.132, "beta": 124.62}, "sites": [["Y", "2a", 0, 0, 0], ["Y", "4i", 0.3297, 0, 0.3327], ["Rh", "2c", 0, 0, 0.5], ["Rh", "4i", 0.1686, 0, 0.4195], ["Rh", "4i", 0.3012, 0, 0.9518], ["Rh", "4i", 0.4938, 0, 0.7314], ["P", "4i", 0.1091, 0, 0.8258], ["P", "4i", 0.3329, 0, 0.7244]], "relaxed_in": "r²SCAN", "starting_structure": "a calculated one from the Alexandria database"}, "values": {"unscreened_plasma_energy_of_free_electrons_eV": 2.81, "least_unscreened_plasma_energy_over_polarisations_eV": 2.54, "polarisation_of_plasmon_and_onset": "in the direction in which the crystal conducts best", "lowest_plasmon_eV": 18.41, "interband_onset_eV": null, "reflectance_percent": {"450 nm": 46, "550 nm": 52, "633 nm": 52, "650 nm": 52}, "permittivity_at_633_nm": {"ε1": 4.1, "ε2": 21}, "interband_ε2": {"0.5 eV": 49, "0.75 eV": 32, "1 eV": 27, "1.25 eV": 28, "1.5 eV": 26, "2 eV": 21, "3 eV": 13, "5 eV": 7.8}, "colour_CIELAB": {"L*": 77, "a*": -1, "b*": 5, "C*": 5}, "sunlight_absorbed_by_an_opaque_piece_percent": 47, "daylight_through_a_10_nm_film_percent": 24, "width_of_hyperbolic_range_eV": 0.0, "absorption_of_a_small_sphere_in_water_um2_per_um3": {"400 to 700 nm": 15, "700 to 1350 nm": 4.8}, "mean_interband_ε2_from_800_to_2500_nm": 30}, "ground_state": {"method": "r²SCAN", "program": "dft", "energy_above_hull_meV_per_atom": 10, "magnetic_order": "none"}, "notes_on_the_results": {"notes": ["The free electrons' plasma energy is 2.81 eV (3.2 at 24° from a, 2.7 along b and 2.5 at 59° from c). The plasmon is given for light polarised in the direction in which the crystal conducts best. That polarisation's ε₁ first rises through zero at 1.00 eV, but with an ε₂ of 28 that is too damped to count as a plasmon. The lowest zero that is sharp, or has little loss, is the plasmon at 18.41 eV.", "For light polarised in the direction in which the crystal conducts best, the ε₂ of the transitions between bands is already over 1 at 0.3 eV, the lowest energy that is looked at, so no onset is given. A clear window, in which it stays under 1 just above the plasmon, is looked for only where the plasmon lies under 5 eV.", "At 633 nm, depending on the polarisation, the reflectance runs from 51 to 53%, a contrast of 3 points by the unrounded values.", "The absorption of a small sphere of it in water has no strong, clear peak between 0.5 and 5 eV, but rises to 53 μm² per μm³ by 5 eV. The sphere's plasmon needs ε₁ near −3.5 and a small ε₂.", "From 3.32 eV to 4.42 eV, ε₁ is negative for one polarisation and positive for another, and that is the widest of several such stretches. But to count as hyperbolic it has to be larger in size than ε₂ in both, and no such range is 0.05 eV wide. Within that stretch it comes nearest at 3.56 eV, where ε is −1.0 + 12i along b and 1.9 + 13i at 59° from c."]}, "run_times": {"this_property": ["r²SCAN single point with independent-particle optics (14 atoms, 288 k-points, 205 bands, k·p interpolation between the k-points): 66 s on 16 vCPUs (AMD EPYC)."]}}